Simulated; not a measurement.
{"formula": "Cs6BrCl5", "space_group": "C2/m", "property": "band gap", "method": {"name": "HSE06, without phonons or spin–orbit coupling, but for the values that name the coupling", "program": "dft"}, "notes": ["The change that spin–orbit coupling makes to the gap is from HSE06 made self-consistent with it.", "Coordinates of k are in the reciprocal axes of the conventional cell."], "values": {"band_gap_eV": 5.93, "gap_type": "direct", "valence_top_at": "Γ", "conduction_bottom_at": "Γ", "least_direct_gap_eV": 5.93, "band_gap_with_spin_orbit_eV": 5.81, "least_direct_gap_with_spin_orbit_eV": 5.81}, "structure": {"cell": {"a": 8.542, "b": 14.794, "c": 8.54, "beta": 109.5}, "sites": [["Cs", "4i", 0.257, 0, 0.7467], ["Cs", "8j", 0.2443, 0.3294, 0.7455], ["Br", "2a", 0, 0, 0], ["Cl", "2d", 0, 0.5, 0.5], ["Cl", "4g", 0, 0.3325, 0], ["Cl", "4h", 0, 0.1637, 0.5]], "relaxed_in": "r²SCAN+rVV10", "starting_structure": "a calculated one from the Alexandria database"}, "ground_state": {"method": "r²SCAN+rVV10", "program": "dft", "energy_above_hull_meV_per_atom": 41, "band_gap_eV": 5.18, "magnetic_order": "none"}, "notes_on_the_results": {"notes": ["The valence bands are as high at the zone-boundary point k = (0.5, 0.5, −0.5), to within 0.01 eV."], "on_the_method": {"known_error": "In our tests on ten ionic halides to which it gave 4 to 6 eV, HSE06 was 1.1 to 2.6 eV narrower than the measured band gap."}}, "run_times": {"this_property": ["HSE06 single point with band energies, 2 runs (12 atoms): 9 s (8 k-points, bands at 5 k-points) and 31 s (18 k-points, bands at 6 k-points) on 16 vCPUs.", "r²SCAN+SOC single point with band energies (12 atoms, 18 k-points, with a search for the band edges over many further k-points): 20 s on 16 vCPUs (Intel Xeon).", "HSE06+SOC single point with band energies (12 atoms, 8 k-points, bands at 1 k-point): 71 s on 16 vCPUs (Intel Xeon).", "r²SCAN single point (12 atoms, 3×3×3 k-mesh): 22 s on 4 vCPUs (Intel Xeon).", "r²SCAN single point (12 atoms, 100 k-points): 4 s on 16 vCPUs (AMD EPYC).", "r²SCAN single point with band energies, 2 runs (12 atoms, 3×3×3 k-mesh): 7 s (bands at 42 k-points) and 9 s (bands at 76 k-points) on 16 vCPUs (AMD EPYC).", "Together these used 42 vCPU-minutes."]}}